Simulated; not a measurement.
{"formula": "KTlSe", "space_group": "P2_1/m", "property": "Bader charges", "method": {"name": "r²SCAN+rVV10, with Bader's analysis of the density", "program": "our DFT code", "known_error": "In our tests on over 100 crystals, our DFT code's and VASP's mean charges of an element differed by 0.01 e in the median, and by about 0.3 e at most, in perchlorates, where our DFT code's match a calculation with all the electrons."}, "notes": ["A Bader charge is not an oxidation state: in a salt it's usually smaller, and in an alloy it also counts how the atoms share the space.", "Our own script averages the atoms' charges, and gives any maximum of the density on a bond between two like atoms of a non-metal or metalloid to those atoms.", "The values leave out spin–orbit coupling.", "The remaining notes are on the crystal's structure and ground state.", "The gap in r²SCAN+rVV10 is typically 20 to 30% too narrow, by our tests.", "With spin–orbit coupling a gap in r²SCAN+rVV10 is usually too narrow, so it needn't be nearer the real one than the gap without."], "structure": {"cell": {"a": 6.293, "b": 4.579, "c": 7.654, "beta": 113.88}, "sites": [["K", "2e", 0.2113, 0.25, 0.4018], ["Tl", "2e", 0.2161, 0.25, 0.9247], ["Se", "2e", 0.6452, 0.25, 0.2698]], "relaxed_in": "r²SCAN+rVV10", "starting_structure": "a calculated one from the Open Quantum Materials Database"}, "values": {"mean_charges_e": {"K": 0.79, "Tl": 0.33, "Se": -1.12}, "mean_basin_volumes_Å3": {"K": 22.4, "Tl": 37.0, "Se": 41.3}}, "ground_state": {"method": "r²SCAN+rVV10", "program": "our DFT code", "energy_above_hull_meV_per_atom": 0, "magnetic_order": "none"}, "run_times": {"this_property": ["Our DFT code, r²SCAN+rVV10 single point with Bader charges (6 atoms, 200 k-points): 20 s on 4 vCPUs (AMD EPYC)."]}}